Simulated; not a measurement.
{"formula": "Ir3Se8", "space_group": "R-3", "property": "plasma frequency and Fermi velocity", "method": {"name": "r²SCAN", "program": "The DFT code and BoltzTraP2 26.3.1", "known_error": "In our tests on 28 metals, its plasma frequencies missed the measured ones by 13% in the median and were mostly too high, most of all in the magnets Fe and FeSn, at 1.7 and 2.6 times the measured."}, "notes": ["BoltzTraP2 interpolated the bands from 178 irreducible k-points. The sums over the Fermi surface are at 300 K, without spin–orbit coupling. The plasma frequency is Drude's, unscreened. All electrons are taken to have one mean free path λ, which isn't calculated. Correlations that make electrons heavier are left out."], "values": {"plasma_frequency_eV": 2.17, "rms_fermi_velocity_1e5_m_per_s": 2.99, "resistivity_times_mean_free_path_1e-16_ohm_m2": 35.5, "lowest_plasma_frequency_eV": 1.12, "highest_plasma_frequency_eV": 2.54, "resistivity_times_mean_free_path_along_best_axis_1e-16_ohm_m2": 27.0, "resistivity_times_mean_free_path_along_worst_axis_1e-16_ohm_m2": 97.9}, "structure": {"cell": {"a": 8.519, "c": 10.394}, "sites": [["Ir", "9d", 0.5, 0, 0.5], ["Se", "6c", 0, 0, 0.1264], ["Se", "18f", 0.0101, 0.2571, 0.3733]], "relaxed_in": "r²SCAN", "starting_structure": "a calculated one from the Materials Project"}, "ground_state": {"method": "r²SCAN", "program": "dft", "energy_above_hull_meV_per_atom": 0, "magnetic_order": "none"}, "notes_on_the_results": {"notes": ["The plasma frequency is 2.54 eV in the ab plane and 1.12 along c, with a root mean square of 2.17.", "The resistivity times λ is 27.0 × 10⁻¹⁶ Ω m² in the ab plane and 97.9 along c, with a harmonic mean of 35.5."]}, "run_times": {"this_property": ["r²SCAN single point with band energies, 3 runs (11 atoms, 250 k-points): from 12 s (bands at 178 k-points) to 19 s (bands at 320 k-points) on 16 vCPUs, summing to 44 s.", "BoltzTraP2, band interpolation and Boltzmann transport, 2 runs (11 atoms, 2 bands): 2 s (78 irreducible k-points) and 2 s (178 irreducible k-points) on 4 vCPUs (AMD EPYC).", "Together these used 12 vCPU-minutes."]}}